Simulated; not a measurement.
{"formula": "LaWN3", "space_group": "R3c", "property": "refractive index and optical absorption", "method": {"name": "r²SCAN by independent particles, moved to HSE06's gap, without excitons, local fields, phonons or spin–orbit coupling", "program": "dft", "known_error": "In our tests on 54 crystals with direct gaps over 1.2 eV, it missed the refractive index measured below the gap by 3% on average, while Abbe numbers were about a quarter too high, and absorption near the edge was often only half the measured."}, "notes": ["If p, d or f levels of W form a band edge, spin–orbit coupling mixes them, which can brighten a weak or forbidden transition, though not one that parity forbids. r²SCAN misplaces the f levels of La, so the transitions from or to them are unreliable.", "The onsets share the error of HSE06's gap. In our tests on 150 semiconductors to which it gave 1 to 4 eV, HSE06 missed the measured gap by 0.3 eV on average, and was up to about 1 eV too narrow in ionic ones.", "Coordinates of k are in the reciprocal axes of the conventional cell.", "The remaining notes are on the crystal's structure and ground state.", "The gap in r²SCAN is typically 20 to 30% too narrow, by our tests."], "caution": "Some of these results are doubtful; see the notes after them.", "structure": {"cell": {"a": 5.681, "c": 13.925}, "sites": [["La", "6a", 0, 0, 0], ["W", "6a", 0, 0, 0.2479], ["N", "18b", 0.0006, 0.4511, 0.0186]], "relaxed_in": "r²SCAN", "starting_structure": "a calculated one from the Materials Project"}, "values": {"refractive_index_at_long_wavelengths": 3.25, "electronic_permittivity": 10.6, "refractive_index_at_589_nm": 3.73, "refractive_index_at_589_nm_by_polarisation": {"across c": 3.89, "along c": 3.38}, "birefringence_at_long_wavelengths": 0.36, "birefringence_at_589_nm": 0.514, "abbe_number": null, "onset_of_direct_absorption_at_1_per_μm_eV": 2.33, "onset_above_band_gap_eV": 0.31, "onset_of_direct_absorption_at_10_per_μm_eV": 2.77, "direct_absorption_at_589_nm_per_μm": 0, "efficiency_of_an_ideal_solar_cell_0.5_μm_thick_by_direct_absorption_percent": 13.6}, "ground_state": {"method": "r²SCAN", "program": "dft", "energy_above_hull_meV_per_atom": 0, "magnetic_order": "none"}, "notes_on_the_results": {"notes": ["Every transition is moved up by 0.57 eV, which makes the least direct gap 2.26 eV, as in HSE06. The band gap in HSE06 is 2.03 eV, and without phonons nothing is absorbed between the two.", "The transition across r²SCAN's least direct gap, at a point near k = (0, 0.13, 0.16), is weak: its Kane energy 2|p|²/m is 0.07 eV, as a mean over polarisations (0.02 across c and 0.16 along c). The first transition at that point whose mean Kane energy is 1 eV or more lies 0.76 eV higher.", "The polarisations' onsets lie close together: their spread, from where one reaches 1 per μm to where all do, is 0.04 eV.", "Up to 9 eV, the mean ε₂, smoothed, has peaks of 15 at 3.2 eV and 14 at 4.6 eV.", "The mean index rises by 0.5111 from 656 to 486 nm, for an Abbe number of 5.3, which doesn't count, since the crystal absorbs at or near those wavelengths.", "Sunlight (AM1.5G) offers 14.0 mA/cm² above the band gap of 2.03 eV, of which a film 500 nm thick on a mirror, with no reflection at its front, absorbs 8.6 by direct transitions. With only the radiative loss of a perfect absorber with that gap, a film's efficiency would be 13.6%.", "Spin–orbit coupling, which is left out, narrows the least direct gap by 0.08 eV, and may move the onsets by as much."]}, "run_times": {"this_property": ["HSE06 single point with band energies (10 atoms, 5×5×5 k-mesh, bands at 5 k-points): 29 s on 16 vCPUs (AMD EPYC).", "r²SCAN single point with independent-particle optics, 2 runs (10 atoms, 5×5×5 k-mesh): 9 s (1 k-point for the optics, 49 empty bands) and 6.6 min (64 empty bands) on 4 vCPUs (AMD EPYC).", "Together these used 35 vCPU-minutes."]}}